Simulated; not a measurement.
{"material": "amorphous SiO₂/largely crystalline HfO₂ with an oxide layer of 75% Ba and 25% Tb", "family": "dipole layers between amorphous silica and largely crystalline hafnia", "design": {"dopant": "Tb", "codopant": "Ba", "share": 75}, "added_cations_1e14_per_cm2": {"Ba": 5.44, "Tb": 1.81}, "method": "Learned potentials made this structure. NEP89 quenched the two films, and PET-MAD relaxed them, and then, with every mass set to 25 u, melted the middle of the stack at 5000 K, held it at 3200 K for 4.5 ps, cooled it to 1400 K in 9 ps and then to 100 K, and relaxed it. r²SCAN in our DFT code at 500 eV (PAW, Γ point, dipole correction) then relaxed it for up to 12 steps, towards 0.12 eV/Å. Atoms tagged 0 stayed where the potentials put them, and those tagged 2 moved as one body. The undoped stacks' and crystalline oxides' values were calculated beforehand in our DFT code, with the same PAW files. A threshold shift is the vacuum step of a blank, which is the same stack with a layer of HfO₂, less this stack's. The learned potential is poor for open 4f shells, so it melted Y in place of Tb, and only the DFT relaxation tells the two apart. There Tb is trivalent, with its 4f electrons held in the core, so their levels are left out of the gap.", "check_against_measurements": "This method missed its check: for six elements, differences between mean shifts were 0.32 V off, where 0.25 was allowed and predicting no change gives 0.44. That supports a large change's direction, and not its size. The other quantities are unchecked. No measured shift was compared for Ba. No measured shift was compared for Tb.", "limits": "There is no silicon channel, gate metal or fixed charge, and the layer was put at the interface by hand. The potentials have no explicit long-range electrostatics. PET-MAD's energies favour large dipoles more than r²SCAN's do, so it probably exaggerates differences between layers. The slab's free faces can set its gap. The melt's height is fixed by an assumed volume for each oxide, which the added thickness mostly repeats.", "note": "This is one small glass. Its step scatters from glass to glass by 0.6 to 1.2 V, depending on the layer, so only the mean of many is a prediction. A state's shares are as our DFT code divides it among the atoms, and another division would give other shares.", "caution": "Some of these results are doubtful; see the notes after them.", "zero_of_the_shifts": "The blank only adds HfO₂ to HfO₂, which should shift nothing, yet its vacuum step lies 0.26 ± 0.05 V from that of the stack with no layer, for an unknown cause. So the zero of these shifts is unsure by about that much, and those from the blank were mostly more negative than the measured ones.", "threshold_shift_of_all_cells_V": {"mean": -1.059, "standard_error": 0.084, "cells": 127, "mean_from_the_stack_with_no_layer": -0.798}, "r2SCAN": {"vacuum_step_hafnia_less_silica_eV": -1.812, "slab_gap_eV": 3.781, "highest_filled_state_shares": {"O": 0.94, "Si": 0.01, "Hf": 0.02, "Ba": 0.02, "Tb": 0.0}, "lowest_empty_state_shares": {"O": 0.41, "Si": 0.0, "Hf": 0.59, "Ba": 0.0, "Tb": 0.0}, "threshold_shift_V": -0.573, "largest_force_left_eV_per_angstrom": 0.102, "dopants": {"Ba": {"effective_coordination_number": 5.2, "oxygen_bond_angstrom": 2.691, "share_of_its_oxygens_on_Si": 0.38, "share_of_its_oxygens_on_Hf": 0.65}, "Tb": {"effective_coordination_number": 5.26, "oxygen_bond_angstrom": 2.272, "share_of_its_oxygens_on_Si": 0.45, "share_of_its_oxygens_on_Hf": 0.55}}, "Si_O_Si_bridges": 43, "oxygens_on_one_Si": 10, "O_O_bonds": 0}, "structure_from_the_learned_potentials": {"cell_angstrom": [10.5, 10.5, 30.0], "elements": "O Si Si Si O O O Si O O O Si Si O Si O Si Si Si O Si O O Si O O O Si Si O O O O O Si O O Si O O Si O O O O Si O O Si O O O O Si O Si O O O Si Si O O Si O O O O O O O O Hf O O Hf O O O O Hf O O Hf Hf O Hf O O O Hf O Hf O O O O O Hf O Hf O O O Hf O O Hf O O Hf Hf O O Hf O O O O Hf Hf O O O O Hf O Hf O O Hf O O O Hf O O O Hf O Hf O O Hf O O O Ba Tb O Ba Ba Ba O O O O Ba Ba Tb O", "tags": "11100011111001000110111001011001110001011000001100101011000001110010000121212211121221122211111221212111221211112122221122111122221211222222112111111111111111111", "positions_angstrom": [[3.673, 2.729, 12.082], [4.336, 4.124, 11.549], [6.463, 7.275, 9.393], [1.159, 3.825, 6.175], [6.919, 7.622, 6.191], [6.469, 1.469, 6.412], [10.305, 4.192, 10.101], [7.348, 4.496, 10.994], [3.538, 5.446, 12.05], [2.701, 7.418, 13.42], [1.094, 6.392, 11.61], [8.874, 3.632, 6.501], [10.361, 4.846, 8.676], [7.801, 0.954, 11.533], [3.841, 4.795, 5.979], [1.033, 4.197, 7.762], [7.846, 0.888, 7.09], [8.186, 1.535, 10.048], [4.127, 9.229, 10.307], [4.77, 3.497, 5.58], [7.335, 8.644, 13.174], [9.782, 1.232, 9.958], [2.298, 0.8, 13.04], [8.081, 8.376, 7.075], [1.217, 0.791, 8.412], [7.059, 5.929, 10.185], [1.856, 8.238, 7.593], [8.543, 0.875, 13.001], [0.34, 0.074, 9.531], [8.982, 2.022, 6.794], [10.392, 9.069, 9.045], [5.928, 4.196, 11.852], [5.505, 8.353, 10.174], [0.134, 6.814, 14.132], [2.26, 1.358, 7.309], [3.602, 4.779, 7.578], [3.718, 9.927, 8.803], [1.311, 7.909, 14.105], [2.317, 4.683, 5.387], [7.677, 3.11, 10.138], [3.848, 1.116, 12.54], [7.567, 8.204, 8.634], [1.594, 2.268, 6.161], [10.159, 4.002, 5.549], [4.715, 6.122, 5.658], [6.066, 3.047, 6.463], [5.91, 9.201, 13.673], [4.186, 0.034, 11.332], [0.318, 7.854, 8.068], [0.245, 6.421, 8.842], [3.118, 8.039, 10.874], [8.157, 9.908, 6.534], [10.208, 1.063, 12.782], [4.162, 3.597, 8.521], [1.184, 10.349, 10.9], [2.602, 6.841, 11.883], [7.372, 3.883, 5.939], [3.384, 2.216, 8.122], [7.768, 0.681, 8.675], [3.17, 9.232, 7.426], [5.41, 7.195, 6.667], [4.038, 4.093, 9.993], [7.904, 8.355, 11.676], [0.968, 0.057, 12.483], [5.585, 6.609, 8.182], [2.811, 0.039, 6.533], [7.439, 3.543, 18.865], [9.612, 7.793, 6.948], [8.996, 4.578, 7.823], [4.389, 8.449, 6.735], [5.712, 3.369, 8.035], [4.828, 1.19, 13.786], [4.237, 10.494, 24.185], [8.676, 4.954, 16.275], [5.709, 10.495, 22.8], [3.234, 10.303, 20.479], [2.944, 8.751, 24.557], [8.229, 6.993, 22.605], [7.035, 9.519, 16.237], [9.504, 8.578, 20.147], [3.153, 3.742, 20.412], [8.233, 3.494, 22.606], [2.247, 3.639, 18.697], [4.237, 3.494, 24.187], [6.821, 5.247, 23.091], [7.185, 1.72, 20.9], [2.048, 10.042, 16.753], [5.704, 6.995, 22.797], [0.138, 1.744, 24.608], [0.138, 8.745, 24.61], [9.168, 5.026, 18.125], [4.95, 3.206, 19.544], [8.721, 3.112, 20.468], [2.291, 1.784, 20.778], [4.031, 9.921, 16.347], [2.984, 10.495, 22.599], [5.385, 8.743, 24.613], [1.683, 8.71, 20.921], [9.489, 3.494, 24.188], [9.318, 5.112, 20.363], [1.571, 5.249, 23.086], [4.714, 0.468, 19.34], [7.583, 0.235, 18.767], [6.103, 1.613, 16.746], [1.574, 1.746, 23.084], [0.453, 6.998, 22.795], [9.878, 3.205, 18.571], [6.824, 1.744, 23.093], [9.802, 1.374, 20.405], [10.4, 6.609, 18.149], [5.604, 10.489, 15.297], [8.244, 6.855, 20.551], [5.709, 3.495, 22.8], [7.124, 8.695, 20.944], [1.573, 8.747, 23.083], [0.458, 10.496, 22.794], [0.136, 5.246, 24.61], [5.382, 5.246, 24.613], [0.696, 9.144, 13.192], [6.119, 1.706, 18.742], [9.487, 6.995, 24.187], [8.235, 10.488, 22.607], [1.916, 5.294, 21.016], [2.058, 10.199, 18.809], [5.215, 5.415, 17.277], [8.394, 10.331, 20.511], [2.982, 3.497, 22.603], [9.492, 10.492, 24.186], [8.195, 5.247, 24.561], [8.198, 1.747, 24.562], [0.629, 8.338, 18.975], [2.942, 5.251, 24.556], [2.44, 7.432, 18.646], [6.796, 5.458, 20.988], [6.822, 8.745, 23.09], [2.977, 7.004, 22.601], [0.456, 3.497, 22.795], [2.945, 1.748, 24.556], [4.234, 6.996, 24.186], [5.386, 1.744, 24.613], [3.058, 7.055, 20.534], [0.046, 9.435, 17.462], [8.195, 8.744, 24.563], [5.931, 4.986, 19.035], [1.258, 1.282, 16.635], [1.649, 8.432, 15.58], [8.392, 9.899, 13.684], [2.702, 5.551, 16.985], [9.371, 6.844, 12.215], [7.557, 6.42, 18.66], [5.728, 8.644, 18.308], [6.898, 4.238, 14.708], [0.718, 3.712, 12.126], [4.248, 5.578, 19.973], [7.79, 7.233, 13.889], [8.452, 4.813, 12.135], [4.296, 8.61, 20.55], [8.864, 0.979, 16.464], [8.974, 7.701, 16.035], [1.043, 1.871, 18.815], [8.093, 1.974, 14.071]]}, "structure_after_r2SCAN": {"cell_angstrom": [10.5, 10.5, 30.0], "elements": "O Si Si Si O O O Si O O O Si Si O Si O Si Si Si O Si O O Si O O O Si Si O O O O O Si O O Si O O Si O O O O Si O O Si O O O O Si O Si O O O Si Si O O Si O O O O O O O O Hf O O Hf O O O O Hf O O Hf Hf O Hf O O O Hf O Hf O O O O O Hf O Hf O O O Hf O O Hf O O Hf Hf O O Hf O O O O Hf Hf O O O O Hf O Hf O O Hf O O O Hf O O O Hf O Hf O O Hf O O O Ba Tb O Ba Ba Ba O O O O Ba Ba Tb O", "tags": "11100011111001000110111001011001110001011000001100101011000001110010000121212211121221122211111221212111221211112122221122111122221211222222112111111111111111111", "positions_angstrom": [[3.718, 2.662, 12.136], [4.367, 4.04, 11.545], [6.484, 7.262, 9.389], [1.159, 3.825, 6.175], [6.919, 7.622, 6.191], [6.469, 1.469, 6.412], [10.264, 4.245, 10.122], [7.376, 4.438, 10.936], [3.656, 5.397, 12.065], [2.76, 7.376, 13.315], [1.228, 6.271, 11.47], [8.874, 3.632, 6.501], [10.361, 4.846, 8.676], [7.82, 0.939, 11.51], [3.841, 4.795, 5.979], [1.033, 4.197, 7.762], [7.846, 0.888, 7.09], [8.211, 1.512, 10.03], [4.157, 9.207, 10.279], [4.77, 3.497, 5.58], [7.442, 8.548, 13.05], [9.808, 1.215, 9.963], [2.342, 0.691, 13.04], [8.081, 8.376, 7.075], [1.217, 0.791, 8.412], [7.106, 5.907, 10.171], [1.856, 8.238, 7.593], [8.592, 0.824, 12.952], [0.362, 0.06, 9.529], [8.982, 2.022, 6.794], [10.392, 9.069, 9.045], [5.965, 4.097, 11.771], [5.545, 8.348, 10.17], [0.188, 6.616, 13.89], [2.26, 1.358, 7.309], [3.602, 4.779, 7.578], [3.718, 9.927, 8.803], [1.32, 7.753, 13.95], [2.317, 4.683, 5.387], [7.704, 3.077, 10.063], [3.889, 1.029, 12.55], [7.567, 8.204, 8.634], [1.594, 2.268, 6.161], [10.159, 4.002, 5.549], [4.715, 6.122, 5.658], [6.066, 3.047, 6.463], [5.969, 9.013, 13.506], [4.219, -0.002, 11.307], [0.318, 7.854, 8.068], [0.245, 6.421, 8.842], [3.168, 7.988, 10.799], [8.157, 9.908, 6.534], [10.255, 0.972, 12.737], [4.162, 3.597, 8.521], [1.248, 10.319, 10.864], [2.703, 6.763, 11.793], [7.372, 3.883, 5.939], [3.384, 2.216, 8.122], [7.768, 0.681, 8.675], [3.17, 9.232, 7.426], [5.41, 7.195, 6.667], [3.98, 4.022, 10.009], [8.028, 8.34, 11.547], [1.014, -0.026, 12.447], [5.585, 6.609, 8.182], [2.811, 0.039, 6.533], [7.597, 3.193, 18.687], [9.612, 7.793, 6.948], [8.996, 4.578, 7.823], [4.389, 8.449, 6.735], [5.712, 3.369, 8.035], [4.884, 1.038, 13.781], [4.415, 10.126, 24.024], [8.913, 4.707, 16.1], [5.888, 10.127, 22.639], [3.407, 9.934, 20.33], [3.123, 8.383, 24.396], [8.408, 6.625, 22.445], [7.113, 9.207, 16.097], [9.678, 8.226, 20.025], [3.325, 3.378, 20.264], [8.411, 3.126, 22.446], [2.413, 3.266, 18.56], [4.415, 3.126, 24.027], [6.999, 4.879, 22.931], [7.35, 1.368, 20.744], [2.158, 9.756, 16.604], [5.882, 6.627, 22.637], [0.316, 1.376, 24.447], [0.316, 8.377, 24.45], [9.335, 4.71, 17.96], [5.115, 2.862, 19.399], [8.873, 2.777, 20.303], [2.46, 1.416, 20.632], [4.125, 9.568, 16.194], [3.162, 10.127, 22.438], [5.563, 8.375, 24.452], [1.848, 8.35, 20.759], [9.667, 3.126, 24.027], [9.485, 4.771, 20.208], [1.749, 4.881, 22.925], [4.889, 0.102, 19.212], [7.746, -0.105, 18.612], [6.201, 1.272, 16.633], [1.752, 1.378, 22.924], [0.631, 6.63, 22.634], [10.021, 2.874, 18.404], [7.002, 1.376, 22.932], [9.959, 1.04, 20.274], [10.557, 6.305, 18.006], [5.689, 10.212, 15.186], [8.42, 6.516, 20.393], [5.887, 3.127, 22.64], [7.292, 8.344, 20.782], [1.752, 8.379, 22.923], [0.636, 10.128, 22.634], [0.314, 4.878, 24.45], [5.561, 4.878, 24.453], [0.707, 9.038, 13.104], [6.269, 1.351, 18.611], [9.665, 6.627, 24.027], [8.413, 10.12, 22.446], [2.086, 4.93, 20.856], [2.253, 9.85, 18.646], [5.401, 5.129, 17.134], [8.559, 9.979, 20.349], [3.16, 3.129, 22.443], [9.67, 10.124, 24.026], [8.374, 4.879, 24.4], [8.376, 1.379, 24.402], [0.789, 8.023, 18.831], [3.12, 4.883, 24.396], [2.601, 7.089, 18.483], [6.962, 5.095, 20.82], [7.001, 8.377, 22.93], [3.156, 6.636, 22.441], [0.635, 3.129, 22.634], [3.124, 1.38, 24.396], [4.412, 6.628, 24.025], [5.564, 1.376, 24.453], [3.21, 6.69, 20.372], [0.142, 9.213, 17.423], [8.374, 8.376, 24.403], [6.101, 4.639, 18.887], [1.411, 1.0, 16.476], [1.566, 8.198, 15.468], [8.398, 9.854, 13.63], [2.87, 5.165, 16.908], [9.442, 6.726, 11.957], [7.725, 6.086, 18.506], [5.852, 8.262, 18.132], [7.039, 4.193, 14.548], [0.73, 3.636, 12.134], [4.391, 5.222, 19.776], [7.927, 7.129, 13.715], [8.454, 4.713, 12.104], [4.453, 8.237, 20.405], [8.966, 0.737, 16.326], [9.125, 7.446, 15.904], [1.171, 1.504, 18.693], [8.195, 1.932, 14.024]]}, "notes_on_the_results": {"known_limit": "Where our DFT code holds a lanthanide's 4f shell in the core, it uses pslibrary's PAW files with an added f projector. That projector was set by agreement with VASP, so a repeat in VASP isn't wholly independent. "}, "run_times": ["melt and quench of 2 cells with the learned potential PET-MAD, 64 runs (161 atoms): 2,252 to 5,806 s each on 4 vCPUs (AMD EPYC, Intel Xeon).", "r²SCAN relaxation in our DFT code, 127 runs (161 atoms): 147 to 1,047 s each on 16 vCPUs (AMD EPYC, Intel Xeon).", "HSE06 single point in our DFT code, 4 runs (161 atoms): 501 to 868 s each on 16 vCPUs (AMD EPYC, Intel Xeon)."]}